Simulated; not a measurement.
{"formula": "Er2H2I3Cl", "space_group": "P3m1", "property": "relaxed structure and formation energy", "method": {"name": "r²SCAN+rVV10", "program": "our DFT code", "known_error": "On layered crystals in our tests, it missed measured formation enthalpies by 0.08 eV per atom and volumes by 1.9% on average. Its competing phases and elements may have used any of our builds. Put on one zero, their energies agreed within 0.13 meV per atom in nine of ten, but about one magnetic run in fifty ended in another state."}, "notes": ["A learned potential took the relaxation's first steps, and DFT finished it. No distortion of lower symmetry was looked for, except any that an order of spins or orbitals brings, so the crystal may be unstable against one.", "The values with spin–orbit coupling rest on a further run, with no atom moved. All the others leave it out. In our tests on six compounds, our DFT code and VASP differed by 0.01 eV per atom on average in the coupling's effect on the formation energy.", "The hull is built from a list of measured and predicted phases of these elements, in the same method. Most of those were relaxed by a learned potential and then loosely by DFT, which in a few left the potential's cell as it was.", "The formation energy leaves out zero-point energy, which matters with so much hydrogen.", "A label such as Er1 counts that element's sites, in the structure's order.", "Our list of phases has no other structure of this formula, so none was compared.", "Er is calculated as trivalent, with its 4f electrons held in the core, so their moment and levels are left out. Its PAW file is pslibrary's, regenerated with an added f projector that was set by agreement with VASP.", "Holding 4f in the core leaves false steps in formation energy from one lanthanide to the next. The energy above the hull mostly cancels these steps. A frozen 4f shell overstates the lanthanides' contraction. In our r²SCAN tests against measured cells, insulators' volumes were typically 2% too large with Pr or Nd and 1 to 2% too small with Dy to Tm, against 0.5% too large with Y, La or Lu.", "The gap in r²SCAN+rVV10 is usually too narrow, but the 4f levels that are left out, above all Pr's and Tb's, can really lie inside a wide gap, and make the real one narrower still.", "With spin–orbit coupling a gap in r²SCAN+rVV10 is usually too narrow, so it needn't be nearer the real one than the gap without.", "Its values with spin–orbit coupling are our DFT code's without it, plus the changes that VASP finds in r²SCAN, since our DFT code can't add it with our PAW files that hold 4f electrons in the core."], "values": {"formation_energy_eV_per_atom": -1.544, "energy_above_hull_meV_per_atom": 14, "band_gap_eV": 3.49, "gap_is_direct": false, "least_direct_gap_eV": 3.69, "density_g_per_cm3": 6.5, "volume_Å3_per_atom": 24.02, "magnetic_order_without_4f_moments": "none", "formation_energy_with_spin_orbit_eV_per_atom": -1.529, "band_gap_with_spin_orbit_eV": 3.24, "least_direct_gap_with_spin_orbit_eV": 3.36, "dimensions_of_bonding": 2, "is_polar": true, "nearest_neighbours_Å": {"Er–H": 2.24, "Er–Cl": 2.78, "H–I": 3.06, "Er–I": 3.07}, "neighbours": {"Er1": "3 H at 2.24 Å and 6 I (3 at 3.07 and 3 at 3.08 Å) [ErH₃I₆ tricapped trigonal prism]", "Er2": "3 H at 2.24 Å, 3 Cl at 2.78 Å and 3 I at 3.09 Å", "H1 and H2": "3 Er at 2.24 Å", "I1": "3 Er at 3.07 Å", "I2 and I3": "3 H at 3.06 to 3.07 Å and 3 Er at 3.08 to 3.09 Å", "Cl": "3 Er at 2.78 Å"}, "shortest_distances_of_other_pairs_Å": {"Er–Er": 3.88}, "lowest_mixture_of_other_formulas": [{"formula": "ErHI2", "space_group": "P6_3/mmc", "share_of_atoms": 0.75, "formation_energy_eV_per_atom": -1.371, "structure_is_from": "OQMD"}, {"formula": "ErHCl2", "space_group": "P6_3/mmc", "share_of_atoms": 0.25, "formation_energy_eV_per_atom": -2.12, "structure_is_from": "OQMD"}], "energy_above_that_mixture_meV_per_atom": 14}, "structure": {"cell": {"a": 3.877, "c": 14.764}, "sites": [["Er", "1a", 0, 0, 0], ["Er", "1a", 0, 0, 0.4734], ["H", "1b", "1/3", "2/3", 0.4765], ["H", "1c", "2/3", "1/3", 0.9998], ["I", "1b", "1/3", "2/3", 0.1426], ["I", "1b", "1/3", "2/3", 0.8571], ["I", "1c", "2/3", "1/3", 0.6174], ["Cl", "1c", "2/3", "1/3", 0.3618]], "relaxed_in": "r²SCAN+rVV10", "before_relaxation": {"source": "a calculated one from the Open Quantum Materials Database", "space_group": "P3m1", "cell": {"a": 3.904, "c": 15.555}, "sites": [["Er", "1a", 0, 0, 0], ["Er", "1a", 0, 0, 0.4902], ["H", "1b", "1/3", "2/3", 0.4944], ["H", "1c", "2/3", "1/3", 0.9995], ["I", "1b", "1/3", "2/3", 0.1365], ["I", "1b", "1/3", "2/3", 0.8636], ["I", "1c", "2/3", "1/3", 0.6272], ["Cl", "1c", "2/3", "1/3", 0.3834]]}}, "notes_on_the_results": {"notes": ["Through its 3 H and 6 I, Er1 shares faces with 6 Er. Through its 3 H, 3 I and 3 Cl, Er2 shares faces with 6 Er.", "The strongest bonds, judged by their lengths, form layers, and the shortest contact between those is I–Cl at 3.94 Å.", "The formation energy is relative to hcp Er (taken without spin, though weak 5d moments would lower that metal by about 20 meV per atom in r²SCAN with 4f frozen), H₂ molecules, solid I₂ and Cl₂ molecules.", "No moments survive from a start with parallel spins.", "The band gap is indirect, from a point near k = (0.04, 0.04, 0) to a point near k = (0, 0.19, 0.01). At their nearest, the two edges' k-points lie 0.26 Å⁻¹ apart. The least direct gap lies at a point near k = (0.03, 0, 0). Here k is in the reciprocal axes of the conventional cell.", "In VASP's r²SCAN, the gap with spin–orbit coupling is 3.26 eV, against 3.51 eV without it. Its band edges weren't searched for again with spin–orbit coupling, so its gap with that may be too wide."]}, "run_times": {"relaxation_and_ground_state": ["The learned potential PET-OMat, first guess at the structure, which DFT may not use (8 atoms): 9 s on 4 vCPUs (AMD EPYC).", "Our DFT code, r²SCAN+rVV10 single point (8 atoms, 72 k-points, spin-polarised): 17 s on 4 vCPUs (Intel Xeon).", "Our DFT code, r²SCAN+rVV10 relaxation, 2 runs (8 atoms, 72 k-points): 16 s (2 steps) and 30 s (7 steps) on 4 vCPUs (Intel Xeon).", "Our DFT code, r²SCAN+rVV10 relaxation (8 atoms, 225 k-points, 4 steps): 7 s on 16 vCPUs (Intel Xeon).", "Our DFT code, r²SCAN+rVV10 single point with band energies, 3 runs (8 atoms, 72 k-points): from 18 s (bands at 21 k-points) to 25 s (bands at 47 k-points) on 4 vCPUs (Intel Xeon), summing to 68 s."]}}